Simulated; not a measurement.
{"formula": "CaYAgSe3", "space_group": "P2_1/m", "property": "electric field gradients and quadrupole couplings", "method": {"name": "r²SCAN", "program": "dft", "known_error": "In our tests on 74 crystals, 83 quadrupole couplings of various elements lay typically 10% from the measured ones, and within 25% four times in five, though small ones can be far off."}, "notes": ["The gradients are for atoms at rest. Vzz is the tensor's principal value of largest size. A coupling is the size of eQVzz/h, for the isotope's tabulated quadrupole moment Q (Stone, IAEA, INDC(NDS)-0833, 2021). A site's number counts its element's sites in the structure's order.", "The remaining notes are on the crystal's structure and ground state.", "r²SCAN puts Cu's and Ag's filled d levels too high, so such a compound's gap is typically 0.6 to 1.1 eV too narrow, and can close."], "caution": "Some of these results are doubtful; see the notes after them.", "values": {"sites": {"Ag": {"Vzz_1e21_V_per_m2": 4.21, "asymmetry": 0.04}, "Ca": {"Vzz_1e21_V_per_m2": -1.14, "asymmetry": 0.5, "Vzz_axis": "along b", "isotope": "43Ca", "quadrupole_coupling_size_MHz": 1.13, "highest_NQR_line_MHz": 0.235}, "Y": {"Vzz_1e21_V_per_m2": -1.46, "asymmetry": 0.75}, "Se1": {"Vzz_1e21_V_per_m2": 9.31, "asymmetry": 0.08}, "Se2": {"Vzz_1e21_V_per_m2": -3.75, "asymmetry": 0.14}, "Se3": {"Vzz_1e21_V_per_m2": 12.9, "asymmetry": 0.85}}}, "structure": {"cell": {"a": 8.201, "b": 4.078, "c": 9.202, "beta": 103.26}, "sites": [["Ag", "2e", 0.0927, 0.25, 0.0823], ["Ca", "2e", 0.1974, 0.25, 0.7452], ["Y", "2e", 0.6759, 0.25, 0.6703], ["Se", "2e", 0.0877, 0.25, 0.3667], ["Se", "2e", 0.5743, 0.25, 0.3467], ["Se", "2e", 0.7312, 0.25, 0.9915]], "relaxed_in": "r²SCAN", "starting_structure": "a calculated one from the Open Quantum Materials Database"}, "ground_state": {"method": "r²SCAN", "program": "dft", "energy_above_hull_meV_per_atom": 39, "magnetic_order": "none"}, "notes_on_the_results": {"notes": ["Where the asymmetry is near 1, Vzz's sign and axis say little.", "The remaining notes are on the crystal's structure and ground state.", "The crystal's relaxation moved far from the starting structure."]}, "run_times": {"this_property": ["r²SCAN single point with electric field gradients (12 atoms, 144 k-points): 26 s on 4 vCPUs (AMD EPYC)."]}}